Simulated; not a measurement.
{"formula": "ScInBr4", "space_group": "C2/m", "property": "orbital make-up of the electronic states", "method": {"name": "r²SCAN+rVV10, with Löwdin's projections of the states", "program": "our DFT code", "known_error": "In our tests on 61 crystals, our DFT code and VASP agreed within 0.05 eV on a centre and 1 point on a share nine times in ten, but another choice of orbitals often changes a share by 10 to 60% of itself, and typically moves a centre by 0.1 eV, or by 0.3 for an early metal's d and 0.7 for a metal's p."}, "notes": ["Our DFT code projects the states on free atoms' orbitals, made orthogonal by Löwdin's method, and our own script averages over energy, so counts and shares are approximate.", "A shell's centre is the mean energy of the middle 80% of its filled states, over all its element's atoms, and its marks are the means around their 10% and 90% points. Its count includes its share of the bonds, so a formally empty shell has one too.", "Energies are from the valence-band top, and states are counted down to −17 eV. A shell may have gaps between its marks, so its centre is a mean and needn't be a level. Weight in a distant band can pull a mark far out, and the centre too.", "The shares of the highest filled and the lowest empty state are means over any states that are degenerate with them. Those within 0.3 eV can differ, since a flatter band nearby can outweigh that state.", "The rest of the states lies in shells that aren't named, such as most elements' outer s, or in no orbital, as between the atoms. Most metals' empty p shells aren't projected on, so their neighbours' counts and shares take in part of that weight.", "The d shell of Sc is wide enough to take in part of the neighbours' states, so its weight in the filled states can be too high.", "These states are calculated without spin–orbit coupling, which would split Br 4p and In 5p.", "The remaining notes are on the crystal's structure and ground state.", "The gap of a halide in r²SCAN+rVV10 is typically 25 to 35% too narrow, by our tests."], "structure": {"cell": {"a": 12.365, "b": 3.932, "c": 8.118, "beta": 106.42}, "sites": [["Sc", "2a", 0, 0, 0], ["In", "2d", 0, 0.5, 0.5], ["Br", "4i", 0.1371, 0, 0.3092], ["Br", "4i", 0.3789, 0, 0.0891]], "relaxed_in": "r²SCAN+rVV10", "starting_structure": "a calculated one from the Alexandria database"}, "values": {"filled_shells": {"Sc 3d": {"electrons_per_atom": 1.5, "centre_eV": null, "lower_mark_eV": null, "upper_mark_eV": -1.4}, "In 5s": {"electrons_per_atom": 1.9, "centre_eV": -2.47, "lower_mark_eV": -4.8, "upper_mark_eV": -0.3}, "In 5p": {"electrons_per_atom": 0.8, "centre_eV": null, "lower_mark_eV": null, "upper_mark_eV": -1.9}, "Br 4p": {"electrons_per_atom": 5.4, "centre_eV": -2.74, "lower_mark_eV": -4.3, "upper_mark_eV": -1.4}}, "shares_within_0.3_eV_of_the_valence_band_top_percent": {"Br 4p": 57, "In 5s": 39, "Sc 3d": 3, "the rest": 1}, "shares_within_0.3_eV_of_the_conduction_band_bottom_percent": {"Sc 3d": 89, "Br 4p": 6, "the rest": 5}, "shares_of_the_highest_filled_state_percent": {"Br 4p": 64, "In 5s": 35, "the rest": 1}, "shares_of_the_lowest_empty_state_percent": {"Sc 3d": 90, "Br 4p": 4, "the rest": 6}}, "ground_state": {"method": "r²SCAN+rVV10", "program": "our DFT code", "energy_above_hull_meV_per_atom": 50, "magnetic_order": "none"}, "notes_on_the_results": {"notes": ["Part of Sc 3d lies far down, among the s bands, which pull its lower mark down to −9.9 eV, and can pull its centre too, which comes out at −3.27 eV, so neither is given as a value.", "Part of In 5p lies far down, among the s bands, which pull its lower mark down to −14.8 eV, and can pull its centre too, which comes out at −4.81 eV, so neither is given as a value."]}, "run_times": {"this_property": ["Our DFT code, r²SCAN+rVV10 single point with density of states (6 atoms, 196 k-points, 1,575-point k-mesh for the density of states): 16 s on 16 vCPUs (Intel Xeon)."]}}